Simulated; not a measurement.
{"formula": "IrSb3", "space_group": "Im-3", "property": "Seebeck coefficient against doping and temperature", "of": {"carriers": "holes"}, "method": {"name": "Boltzmann equation at a constant relaxation time, on r²SCAN's bands with spin–orbit coupling", "program": "The DFT code and BoltzTraP2 26.3.1", "known_error": "In our tests on 18 doped crystals with gaps under 1 eV in r²SCAN, it missed 76 measured coefficients by 24 μV/K in the median, and nine in ten by under 100."}, "notes": ["BoltzTraP2 interpolated the bands from 80 k-points that symmetry leaves distinct, and misses further points near the edges by about 3 meV.", "In an intermetallic compound of a transition metal, HSE06 can make the gap far too wide.", "The undoped values hang on the gap, and the coefficient above all on the assumption that electrons and holes have the same relaxation time. At 300 K they hold only for a perfect crystal, since a real one's defects can outnumber so few carriers.", "Each mass is that of one parabolic band with as many holes and the same conductivity or Seebeck coefficient. Those are of the holes alone, and count the undoped crystal's own among them.", "While one sign of carrier conducts, the coefficient depends on how the relaxation time changes with energy, and not on its length. The second set of values has scattering in proportion to the density of states, which in doped crystals missed measurements by more, nearly always falling short, and sometimes had the wrong sign.", "Doping only moves the Fermi level in the static crystal's bands, which is crude at 10²¹ per cm³. Phonon drag and polarons are left out, and whether the crystal can be so doped or so heated isn't calculated."], "caution": "Some of these results are doubtful; see the notes after them.", "values": {"net_doping_per_cm3": [1e+18, 1e+19, 1e+20, 1e+21], "seebeck_coefficient_microvolt_per_K": {"300 K": [168, 60, 23, null], "600 K": [257, 117, 50, null], "900 K": [174, 166, 85, null]}, "seebeck_coefficient_with_scattering_by_density_of_states_microvolt_per_K": {"300 K": [105, 12, -7, null], "600 K": [184, 41, -13, null], "900 K": [179, 78, -11, null]}, "conductivity_over_relaxation_time_1e18_per_ohm_m_s": {"300 K": [0.32, 2.2, 10, null], "600 K": [0.26, 2.0, 9.7, null], "900 K": [0.48, 1.7, 8.5, null]}, "undoped_seebeck_coefficient_microvolt_per_K": {"300 K": 248, "600 K": 149, "900 K": 126}, "undoped_seebeck_coefficient_with_scattering_by_density_of_states_microvolt_per_K": {"300 K": 598, "600 K": 307, "900 K": 196}, "undoped_conductivity_over_relaxation_time_1e18_per_ohm_m_s": {"300 K": 0.00054, "600 K": 0.058, "900 K": 0.39}, "undoped_carriers_of_each_sign_per_cm3": {"300 K": 1100000000000000.0, "600 K": 1.6e+17, "900 K": 1.6e+18}, "fermi_level_below_the_valence_band_top_eV": {"300 K": [0.04, 0.18, 0.49, null], "600 K": [-0.02, 0.15, 0.47, null], "900 K": [-0.04, 0.11, 0.42, null]}, "conductivity_mass_in_electron_masses": {"300 K": [0.088, 0.13, 0.28, null], "600 K": [0.11, 0.14, 0.29, null], "900 K": [0.14, 0.17, 0.33, null]}, "seebeck_mass_in_electron_masses": {"300 K": [0.072, 0.094, 0.17, null], "600 K": [0.084, 0.1, 0.18, null], "900 K": [0.1, 0.12, 0.21, null]}, "highest_power_factor_over_relaxation_time_1e10_W_per_m_K2_s": {"300 K": 0.93, "600 K": 2.7, "900 K": 7.2}, "doping_at_that_power_factor_per_cm3": {"300 K": 2e+18, "600 K": 9e+18, "900 K": 2e+20}, "seebeck_coefficient_at_that_power_factor_microvolt_per_K": {"300 K": 130, "600 K": 121, "900 K": 80}, "with_a_coefficient_of_at_least_100_microvolt_per_K": {"highest_power_factor_over_relaxation_time_1e10_W_per_m_K2_s": {"900 K": 5.6}, "doping_at_that_power_factor_per_cm3": {"900 K": 5e+19}, "seebeck_coefficient_at_that_power_factor_microvolt_per_K": {"900 K": 100}}, "gap_of_these_bands_eV": 0.37}, "structure": {"cell": {"a": 9.327}, "sites": [["Ir", "8c", 0.25, 0.25, 0.25], ["Sb", "24g", 0, 0.1534, 0.3397]], "relaxed_in": "r²SCAN", "starting_structure": "a measured one from the Crystallography Open Database"}, "ground_state": {"method": "r²SCAN", "program": "dft", "energy_above_hull_meV_per_atom": 0, "magnetic_order": "none"}, "notes_on_the_results": {"notes": ["The undoped crystal's own electrons and holes change the coefficient by 10 μV/K or more up to 10¹⁸ per cm³ at 600 K and up to 10¹⁸ at 900 K, and the second set's often at heavier doping and lower temperature too. Those values hang on the gap, and on giving electrons and holes the same relaxation time. HSE06 gives these bands a gap of 0.70 eV.", "The bands have a gap of 0.37 eV, against a gap of 0.36 eV without spin–orbit coupling.", "Within 0.3 eV of their top, the valence bands have maxima at Γ (one valley).", "A null Seebeck coefficient at one doping is where the Fermi level would lie over 0.5 eV beyond the gap, which wasn't calculated.", "The highest power factor is sought among the dopings of 10¹⁷ to 10²¹ per cm³ that give the coefficient the carriers' own sign, and leave the Fermi level within 0.5 eV of the gap. At 900 K it is still rising at one of those limits. At 900 K its coefficient is under 100 μV/K in size, so the carriers' own conduction of heat would leave a poor thermoelectric.", "The remaining notes are on the crystal's structure and ground state.", "In r²SCAN, a gap as narrow as this crystal's is often half the real one, or less."]}, "run_times": {"this_property": ["r²SCAN+SOC single point with band energies, 4 runs (16 atoms, 4×4×4 k-mesh): from 19 s (bands at 11 k-points) to 47 s (bands at 50 k-points) on 16 vCPUs (AMD EPYC), summing to 2.1 min.", "BoltzTraP2, band interpolation and Boltzmann transport (16 atoms, 11 bands, 80 irreducible k-points): 6 s on 4 vCPUs (AMD EPYC).", "BoltzTraP2, band interpolation and search for valleys (16 atoms, 11 bands, 80 irreducible k-points): 4 s on 4 vCPUs (AMD EPYC).", "Together these used 34 vCPU-minutes."]}}